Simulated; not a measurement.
{"formula": "La2Pt4Ge3P", "space_group": "Pm", "property": "electric field gradients and quadrupole couplings", "method": {"name": "r²SCAN", "program": "dft", "known_error": "In our tests on 74 crystals, 83 quadrupole couplings of various elements lay typically 10% from the measured ones, and within 25% four times in five, though small ones can be far off."}, "notes": ["The gradients are for atoms at rest. Vzz is the tensor's principal value of largest size. A coupling is the size of eQVzz/h, for the isotope's tabulated quadrupole moment Q (Stone, IAEA, INDC(NDS)-0833, 2021). A site's number counts its element's sites in the structure's order.", "Spin–orbit coupling is left out, which can move the gradients at and beside Pt. In our tests it moved some heavy elements' by next to nothing, and Bi's in Bi₂Se₃ by over half."], "caution": "Some of these results are doubtful; see the notes after them.", "values": {"sites": {"La1": {"Vzz_1e21_V_per_m2": 1.82, "asymmetry": 0.66, "Vzz_axis": "along its bonds to Ge and Pt", "isotope": "139La", "quadrupole_coupling_size_MHz": 9.08, "highest_NQR_line_MHz": 1.86}, "La2": {"Vzz_1e21_V_per_m2": 4.39, "asymmetry": 0.19, "Vzz_axis": "at 56° to its shortest bond (to Pt)", "isotope": "139La", "quadrupole_coupling_size_MHz": 21.9, "highest_NQR_line_MHz": 4.67}, "Pt1": {"Vzz_1e21_V_per_m2": null}, "Pt2": {"Vzz_1e21_V_per_m2": null}, "Pt3": {"Vzz_1e21_V_per_m2": null}, "Pt4": {"Vzz_1e21_V_per_m2": null}, "Ge1": {"Vzz_1e21_V_per_m2": -1.93, "asymmetry": 0.87, "isotope": "73Ge", "quadrupole_coupling_size_MHz": 9.15, "highest_NQR_line_MHz": 1.43}, "Ge2": {"Vzz_1e21_V_per_m2": -7.52, "asymmetry": 0.31, "isotope": "73Ge", "quadrupole_coupling_size_MHz": 35.6, "highest_NQR_line_MHz": 5.89}, "Ge3": {"Vzz_1e21_V_per_m2": -7.65, "asymmetry": 0.46, "isotope": "73Ge", "quadrupole_coupling_size_MHz": 36.3, "highest_NQR_line_MHz": 5.94}, "P": {"Vzz_1e21_V_per_m2": 1.4, "asymmetry": 0.03}}}, "structure": {"cell": {"a": 4.397, "b": 4.379, "c": 9.904, "beta": 90.33}, "sites": [["La", "1a", 0, 0, 0], ["La", "1b", 0.4976, 0.5, 0.5006], ["Pt", "1a", 0.5233, 0, 0.7607], ["Pt", "1a", 0.9999, 0, 0.3725], ["Pt", "1b", 0.4952, 0.5, 0.119], ["Pt", "1b", 0.9598, 0.5, 0.7563], ["Ge", "1a", 0.0147, 0, 0.6231], ["Ge", "1a", 0.4993, 0, 0.2482], ["Ge", "1b", 0.9955, 0.5, 0.2479], ["P", "1b", 0.4718, 0.5, 0.8761]], "relaxed_in": "r²SCAN", "starting_structure": "a calculated one, made by putting other elements into a structure from the Materials Project or the Crystallography Open Database and relaxing it with the learned potential PET-OMat"}, "ground_state": {"method": "r²SCAN", "program": "dft", "energy_above_hull_meV_per_atom": 31, "magnetic_order": "none"}, "notes_on_the_results": {"notes": ["In 10²¹ V/m², Vzz comes out as +5.22 (asymmetry 0.67) at Pt1, +1.62 (asymmetry 1.00) at Pt2, −3.8 (asymmetry 0.44) at Pt3 and +0.89 (asymmetry 0.13) at Pt4. That isn't given as a value, since it's what is left of large parts that cancel, on which our codes have disagreed.", "At Ge1, Ge2, Ge3 and P, a coarser mesh of k-points may change the gradient by up to a quarter, or by 0.04 × 10²¹ V/m² where it is small.", "Where the asymmetry is near 1, Vzz's sign and axis say little."]}, "run_times": {"this_property": ["r²SCAN single point with electric field gradients, 2 runs (10 atoms): 39 s (968 k-points) and 68 s (2,028 k-points) on 16 vCPUs (AMD EPYC)."]}}